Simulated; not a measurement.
{"formula": "Ba3YTi2O8", "space_group": "P-1", "property": "electric field gradients and quadrupole couplings", "method": {"name": "r²SCAN+U (U = 1.4 eV on Ti)", "program": "dft", "known_error": "In our tests on 74 crystals, none a known magnet or with a U, 83 quadrupole couplings lay typically 10% from the measured ones, but small ones can be far off, and in four salts with nearly degenerate d orbitals Fe's Mössbauer splittings were mostly 1.6 to 3 times too large."}, "notes": ["The gradients are for atoms at rest. Vzz is the tensor's principal value of largest size. A coupling is the size of eQVzz/h, for the isotope's tabulated quadrupole moment Q (Stone, IAEA, INDC(NDS)-0833, 2021). A site's number counts its element's sites in the structure's order.", "The gradients are those of the magnetic state, whose order, uneven filling of the orbitals or slight distortion can give a site a gradient or an asymmetry that the structure's symmetry forbids. Where it makes a site's atoms differ, the largest is given. An NQR line leaves out the hyperfine field of that order, which would split it.", "The remaining notes are on the crystal's structure and ground state.", "r²SCAN+U can choose the wrong magnetic order, or give one to a crystal that really has none.", "A U can give moments to a compound with one d electron that really has none, as it does the metal SrVO₃, and VO₂, whose ions really pair."], "caution": "Some of these results are doubtful; see the notes after them.", "structure": {"cell": {"a": 5.852, "b": 9.111, "c": 9.333, "alpha": 68.36, "beta": 72.28, "gamma": 73.33}, "sites": [["Ba", "1a", 0, 0, 0], ["Ba", "1h", 0.5, 0.5, 0.5], ["Ba", "2i", 0.1549, 0.1749, 0.5081], ["Ba", "2i", 0.3357, 0.3325, 0.9929], ["Y", "2i", 0.2465, 0.752, 0.7544], ["Ti", "2i", 0.0993, 0.581, 0.2364], ["Ti", "2i", 0.409, 0.9083, 0.275], ["O", "2i", 0.0844, 0.5827, 0.7063], ["O", "2i", 0.1108, 0.0695, 0.2338], ["O", "2i", 0.1446, 0.6508, 0.011], ["O", "2i", 0.242, 0.753, 0.2531], ["O", "2i", 0.2822, 0.2327, 0.7654], ["O", "2i", 0.3469, 0.8602, 0.4883], ["O", "2i", 0.3928, 0.4247, 0.2691], ["O", "2i", 0.4275, 0.9156, 0.7963]], "relaxed_in": "r²SCAN+U (U = 1.4 eV on Ti)", "starting_structure": "a calculated one from the Alexandria database"}, "values": {"sites": {"Ba1": {"Vzz_1e21_V_per_m2": -11.7, "asymmetry": 0.54, "isotope": "137Ba", "quadrupole_coupling_size_MHz": 66.9, "highest_NQR_line_MHz": 35.0}, "Ba2": {"Vzz_1e21_V_per_m2": -16.0, "asymmetry": 0.33, "isotope": "137Ba", "quadrupole_coupling_size_MHz": 91.4, "highest_NQR_line_MHz": 46.6}, "Ba3": {"Vzz_1e21_V_per_m2": 5.21, "asymmetry": 0.19, "isotope": "137Ba", "quadrupole_coupling_size_MHz": 29.7, "highest_NQR_line_MHz": 15.0}, "Ba4": {"Vzz_1e21_V_per_m2": -4.9, "asymmetry": 0.3, "isotope": "137Ba", "quadrupole_coupling_size_MHz": 28.0, "highest_NQR_line_MHz": 14.2}, "Y": {"Vzz_1e21_V_per_m2": -3.54, "asymmetry": 0.69}, "Ti1": {"Vzz_1e21_V_per_m2": -2.19, "asymmetry": 0.29, "Vzz_axis": "at 20° to its shortest bond (to O)", "isotope": "49Ti", "quadrupole_coupling_size_MHz": 13.1, "highest_NQR_line_MHz": 2.78}, "Ti2": {"Vzz_1e21_V_per_m2": 6.93, "asymmetry": 0.47, "Vzz_axis": "towards a neighbouring O", "isotope": "49Ti", "quadrupole_coupling_size_MHz": 41.4, "highest_NQR_line_MHz": 8.66}, "O1": {"Vzz_1e21_V_per_m2": 1.77, "asymmetry": 0.6, "isotope": "17O", "quadrupole_coupling_size_MHz": 1.1, "highest_NQR_line_MHz": 0.31}, "O2": {"Vzz_1e21_V_per_m2": 2.52, "asymmetry": 0.71, "isotope": "17O", "quadrupole_coupling_size_MHz": 1.56, "highest_NQR_line_MHz": 0.433}, "O3": {"Vzz_1e21_V_per_m2": -0.98, "asymmetry": 0.73, "isotope": "17O", "quadrupole_coupling_size_MHz": 0.608, "highest_NQR_line_MHz": 0.168}, "O4": {"Vzz_1e21_V_per_m2": -3.69, "asymmetry": 0.78, "isotope": "17O", "quadrupole_coupling_size_MHz": 2.28, "highest_NQR_line_MHz": 0.625}, "O5": {"Vzz_1e21_V_per_m2": 3.39, "asymmetry": 0.82, "isotope": "17O", "quadrupole_coupling_size_MHz": 2.1, "highest_NQR_line_MHz": 0.572}, "O6": {"Vzz_1e21_V_per_m2": 0.9, "asymmetry": 0.64, "isotope": "17O", "quadrupole_coupling_size_MHz": 0.559, "highest_NQR_line_MHz": 0.157}, "O7": {"Vzz_1e21_V_per_m2": 1.8, "asymmetry": 0.91, "isotope": "17O", "quadrupole_coupling_size_MHz": 1.11, "highest_NQR_line_MHz": 0.298}, "O8": {"Vzz_1e21_V_per_m2": -2.68, "asymmetry": 0.88, "isotope": "17O", "quadrupole_coupling_size_MHz": 1.66, "highest_NQR_line_MHz": 0.447}}}, "ground_state": {"method": "r²SCAN+U", "program": "dft", "energy_above_hull_meV_per_atom": 40, "magnetic_order": "antiferromagnetic", "kind_of_order_is_decided_in_this_method": false}, "notes_on_the_results": {"notes": ["Where the asymmetry is near 1, Vzz's sign and axis say little.", "The remaining notes are on the crystal's structure and ground state.", "The crystal's relaxation began in space group P-3m1 with 14 atoms in the primitive cell, and didn't keep that symmetry.", "The lowest calculated mixture of competing phases rests on the fitted energy of Ti, with which that metal's compounds are usually off by 0.1 eV for each of its atoms, and seldom by over 0.3. Alloys and other metal-rich compounds of Ti are left out in r²SCAN+U, and one of them might lower the mixture.", "The magnetic order is undecided, since the states that were compared may fill their orbitals differently."]}, "run_times": {"this_property": ["r²SCAN+U single point with electric field gradients, with its SCF unconverged (56 atoms, 48 k-points, spin-polarised): 17 min on 16 vCPUs (Intel Xeon).", "r²SCAN+U single point with electric field gradients (56 atoms, 48 k-points, spin-polarised): 1.9 min on 16 vCPUs (AMD EPYC).", "Together these used 5.0 vCPU-hours."]}}